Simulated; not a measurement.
{"film": "amorphous In–Ga–Zn oxide (In:Ga:Zn = 10:1:1)", "defect": "one added F", "series": "Added F atoms in amorphous In–Ga–Zn oxide (In:Ga:Zn = 10:1:1), from site to site", "method": "Plane-wave PAW DFT in our DFT code, at the one k-point (¼, ¼, ¼) and at the film's own fixed lattice. r²SCAN found the structures, with the middle of a smooth cutoff at 330 eV in the searches and then at 540 eV. HSE06, DD-PBE0 and HISS are single points at those structures, at 510 eV. DD-PBE0 has 1/ε∞ = 0.25 of exact exchange, by the film's calculated ε∞, and HISS is a double range-separated hybrid. An even number of electrons was relaxed without spin, and then tested for a lower magnetic state in r²SCAN, but not in the hybrids. \"HSE06, relaxed\" is no single point, but has each structure converged again in HSE06. At each charge DFT relaxed starting structures about the site. Where a first round of those gave a form of the wanted sort, with an even number of electrons, a learned potential proposed more. The lowest form of that sort was taken, which needn't be the lowest in the cell. Where hops were searched, it then settled, step by step, into any lower minimum that it reaches with its charge kept, either over less than 0.2 eV or, if that minimum is no hop away, by a way no higher than its lowest hop. The film wasn't annealed about it. Only the ion F⁻ was searched, between the film's atoms or in the place of an O that it pushes out. The first starts lay within about 3.5 Å of the chosen O, and were followed wherever they relaxed to. A formation energy has the Fermi level at the same method's conduction edge, counts F from ½F₂ at rest, and has Kumagai and Oba's correction for a charge's images. The edges are from a 2×2×2 mesh through Γ. Electrons that spread over more than a quarter of the atoms are the band's, and give no value. Atoms' charges and spins, lengths and harmonic wavenumbers are r²SCAN's, the last with all but the defect's own atoms held. A free energy adds the ideal gases, those atoms' modes and an O₂'s spin states, less the chosen O's three modes for each O of the film that those atoms include or replace, and no other change in the film's vibrations or edges. To see whether the glass itself had relaxed, each of r²SCAN's forms was undone and relaxed, which can miss a gain. A form one hop away wasn't, and may include one. It's the end of a hop that was recorded, and others may end lower. In, Ga and Zn count as bonded to O, F or N within 2.65, 2.35 and 2.5 Å, and to Cl within 0.35 more. Two anions are bonded within 2.1 Å, or 2.3 with Cl. A metal's count of O leaves out an added O₂. Its bond to O is broken or made if it passes that length by 0.15 Å on both sides. Coordinates are in Å from the middle of the defect's anions, or from the O that has most of a lone hole, as are a form's distances to the chosen site and to other forms. The film's change leaves out any atom that is added or taken out, with its bonds.", "film's_making": "The film is modelled by 7 cubic, periodic and stoichiometric cells of 177 atoms, with no surface and no hydrogen of their own. A learned potential cooled each from a melt, at 30 K/ps from 1,900 to 700 K, at no pressure. Most compositions were cooled more slowly, but those like this one then tend to crystallise. 1 more of this film's cells was dropped for beginning to crystallise. r²SCAN relaxed the cells to zero pressure, though a cube keeps a shear stress of about 1 GPa, and aged them: it put a vacancy (neutral, and +2) or a proton at each O, or a hydride beside each metal atom, relaxed, undid that and relaxed again, and kept any form that was over 0.04 eV lower with no O–O or metal–metal bond. A wider search can still find lower ones. A sputtered or ALD film isn't made so, and its structure may differ.", "known_errors": "At 30 sites of ten such defects in three compositions, r²SCAN's search was repeated with up to twice the starts and other random shakes. Of their 55 forms, 51 kept their energy within 0.05 eV. The other four differed by 0.3 to 0.5 eV (20 to 35% of r²SCAN's mean gap), two each way, so a search can miss a lower form. In cells four times as large, relaxed again in r²SCAN at the lower cutoff and with no new search, 55 formation energies moved by 0.13 eV, and 39 levels by 0.12 (root mean squares; both about 9% of that gap). Those of charged added O, of two holes and of two trapped electrons moved by up to 0.5. At the same structures, 16 r²SCAN levels differed in VASP by 0.04 eV, and 47 formation energies by 0.08 (root mean squares; 3 and 6% of that gap).", "lab_check": "No energy or level of this defect in an amorphous film was compared with a measurement, so those and their trends with composition are unchecked. In crystals, the enthalpies of making ZnF₂ and GaF₃ from their metals' oxides and F₂, with O₂ given off, were compared with measured ones, at 298 K and with r²SCAN's harmonic modes. HSE06's were 2.5% off (0.05 eV for each F; a root mean square), within our bar of 0.2 eV, r²SCAN's and DD-PBE0's 3%, and HISS's 6%. HSE06's gap of amorphous InGaZnO₄ is 21% under measured ones, and DD-PBE0's and HISS's are 8 to 9% over.", "cell": {"atoms": "In60 Ga6 Zn6 O105", "side_Å": 13.36, "film's_density_g/cm³": 6.57}, "site": "cell 4, site 117, an O that was chosen at random, apart from its cell's others", "cell's_gap_eV": {"r²SCAN": 1.03, "HSE06": 2.08, "DD-PBE0": 2.76, "HISS": 2.98, "HSE06, relaxed": 2.14}, "calculated_static_permittivity_in_the_correction": 14.6, "charges": [{"charge": "−1", "starting_structures": "45", "it_is": "a fluoride ion", "its_anions": [{"atom": "F", "its_metals_(and_how_many_O_each_has)": "In at 2.16 Å (5 O), In at 2.33 Å (4 O), In at 2.52 Å (6 O)", "Bader_charge_e": -0.8}], "from_the_chosen_site_Å": 2.12, "film's_change": {"furthest_move": "O by 0.70 Å", "move_over_0.5_Å": "2 O", "bonds_broken": "1 In–O", "bonds_made": "2 In–O"}, "atoms_within_3.5_Å_xyz": "F 0.00 0.00 0.00; In 0.07 -1.88 -1.07; In -1.78 0.94 -1.18; In 1.67 0.85 1.68; O -0.99 -0.52 -2.41; O -0.37 1.24 2.36; O 2.31 -1.14 0.95; O -0.98 2.69 -0.43; O -1.50 -2.48 0.28; O 1.31 1.65 -2.06; O -3.13 0.11 0.11; Ga 0.81 3.02 -0.92; Ga -2.73 -1.42 1.06; O 1.85 2.79 0.59; O 1.42 -1.54 -2.76", "its_own_atoms'_wavenumbers_cm⁻¹": [348, 264, 171], "formation_energy_eV": {"r²SCAN": -2.97, "HSE06": -2.85, "DD-PBE0": -3.17, "HISS": -3.48, "HSE06, relaxed": -2.89}, "of_which_the_images'_correction_in_r²SCAN_eV": 0.07, "to_add_for_a_free_energy_eV": {"against": "1 bar of F₂", "100 °C": 0.32}}], "note_on_the_runs": "A run of rough relaxations has up to four, with the time of all and the steps of the longest.", "run_times": ["rough r²SCAN relaxations of a search, in our DFT code, 13 runs (177 to 178 atoms): 166 to 2,487 s each on 4 vCPUs (AMD EPYC, Intel Xeon).", "relaxations with a learned potential, and not DFT (178 atoms): 7 s on one shared H100.", "r²SCAN relaxation and single point, in our DFT code (178 atoms): 197 s on 8 vCPUs (AMD EPYC).", "single points in HSE06, DD-PBE0, HISS, with the search for lower states, in our DFT code (178 atoms): 62 s on one H100.", "HSE06 relaxation and single point, in our DFT code (178 atoms): 30 s on one H100.", "r²SCAN force constants by finite differences, in our DFT code, 2 runs (177 to 178 atoms): 199 to 302 s each on 8 vCPUs (AMD EPYC).", "the molecule F₂ in each method, with its modes, in our DFT code (2 atoms): 194 s on 8 vCPUs (AMD EPYC 9755).", "rough r²SCAN relaxations of a search, in our DFT code (177 atoms): 9 s on one H200.", "r²SCAN relaxation and single point, in our DFT code (177 atoms): 12 s on one H200.", "single points in HSE06, DD-PBE0, HISS, with the search for lower states, in our DFT code (177 atoms): 42 s on one H200.", "HSE06 relaxation and single point, in our DFT code (177 atoms): 24 s on one H200.", "single points in r²SCAN, HSE06, DD-PBE0, HISS, with the search for lower states, in our DFT code (177 atoms): 141 s on one H200.", "single points in HSE06, with the search for lower states, in our DFT code (177 atoms): 43 s on one H200."]}